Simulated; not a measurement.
{"step": "Co(acac)3* → Co(CH3C(O)CHC(CH2)O)(acac)2* + H*", "covered_by": "Si*, 24 in the cell, or 16.1 a nm²", "abbreviations": {"acac": "acetylacetonate, C5H7O2"}, "face": "CoSi₂(111)", "about": "Part of a network of reactions for the thermal atomic layer deposition of CoSi2 on itself. The slab was cut from the crystal at rev-vdW-DF2's lattice (a = 5.349 Å), and is 10.7 Å thick, with its lowest 50% of atoms held and Si outermost. In rev-vdW-DF2 it had the lowest surface energy of 18 endings of 9 low-index faces that aren't polar, each in its smallest cell, at chemical potentials midway between those of the film's equilibria with its two neighbouring solids. In rev-vdW-DF2's tests of this slab with Cl, CO and an adatom, a finer k-mesh than the energies' moved an energy of adsorption by up to 0.02 eV (1.6%), a wider cell (where the site was the same) by 0.01 eV (1.2%), and more held layers by 0.09 eV (7.5%), where the percentages are of those energies' mean size.", "method": "Plane-wave PAW DFT in our DFT code. rev-vdW-DF2 made the structures and vibrations, from starts that learned potentials proposed, and r²SCAN+rVV10, optB88-vdW and RPBE are single points on those structures. optB88-vdW is close kin to rev-vdW-DF2, so their agreement shows little. RPBE has no dispersion, so it binds large fragments too weakly, to the slab and to each other. A star marks what is adsorbed. Energies are electronic, with no zero-point energy unless they say so. PET-MAD ran with D3 dispersion. The slab is Co48Si96, with its lowest 72 atoms held, in a cell of 1.49 nm² by 35 Å, with a dipole correction. Its k-mesh is 2×2 shifted for structures and 3×3 shifted for energies, which are extrapolated from a Gaussian smearing of 0.2 eV. Each energy had a search for lower electronic states. rev-vdW-DF2's also tested for a magnet, and the other methods have spin only where it found one. In a bond or a structure the slab's atoms are marked (s) and the layer's (l), and z is from the slab's highest atom under the layer alone. Atoms count as bonded within 1.22 times the sum of their covalent radii plus 0.1 Å, and hollows of different stacking aren't told apart. Wavenumbers are with the slab held still, so by the reduced mass the stretch of a bond to one of its atoms is too low, by up to about half where that atom is much the lighter. The layer is held still too, so the stretch of a heavy atom's bond to one of its light atoms can be several times too low. The layer serves as the surface. Its atoms stay near their places in the lowest arrangement found in which all touch the slab, and none of the slab's moves by over about 1.8 Å. Each energy is taken against that layer alone. Whatever the equation names is added to the whole layer. Whether such a layer would form, or last at a process's temperature, isn't tested here. Each reactant and product is at its lowest found, in a cell of its own with the whole layer. But Co(acac)3* was sought by landing the free molecule, so a lower form may lie behind a barrier. A path may pass through such a form, and the values still count from the given one.", "the_layer_alone_in_rev-vdW-DF2": {"copies_by_their_bonds": {"Si to 1 Si": 12, "Si to 1 Co and 3 Si": 12}, "contacts_of_bonding_length_between_copies": {"Si–Si": 36}}, "search": "The learned potential PET-MAD began 18 scans and 40 guesses with the bonds half made, and refined the lowest. DFT tried 2 of its lowest paths, and a lower one may exist. Moves between sites are taken to be faster than the step.", "known_errors": ["Against 15 barriers of small molecules on Ru, Rh, Ir and NiAl, derived from measurements (three are those of functionals that match molecular beams, one of them RPBE), the mean absolute error was 0.41 eV (46% of the mean size) in rev-vdW-DF2, 0.50 (55%) in r²SCAN+rVV10, 0.35 (39%) in optB88-vdW and 0.16 (18%) in RPBE. On average rev-vdW-DF2 put the 7 from the gas 0.56 eV (77%) too low, the 5 splittings on the surface 0.29 eV (31%) too low and the 3 recombinations 0.28 eV (22%) too high. In rev-vdW-DF2, 29 differences between them of over 0.2 eV (0.87 on average) were 58% off, and 86% had the right sign. So rev-vdW-DF2 missed our pass mark (0.2 eV and 25%, with differences under 50% off and 85% right in sign). RPBE met it. Trends between faces are barely tested. No measured case had a halogen, a precursor or a large ligand, or was on Mo or a silicide.", "In all 26 whole reactions that were checked against tabulated enthalpies (of metal halides, carbonyls and RuO₄), all four methods put the way from the gaseous precursor to the film too far uphill, by a mean 1.6 to 1.9 eV a molecule (47% to 57% of the mean size). Their spread doesn't show this error, and how it's shared among the steps is unknown.", "That check is of clean faces. Among spectators only two values were checked, water's binding among O on Ru and CO's barrier to burning among O on Rh (with 0.44 of a layer, against the measured 0.5), and the mean absolute error was 0.18 eV (20% of the mean size) in rev-vdW-DF2, 0.33 (37%) in r²SCAN+rVV10, 0.18 (21%) in optB88-vdW and 0.27 (30%) in RPBE. These are too few for a pass.", "A lower arrangement may exist. A fragment that is no step's reactant has seldom had such a start.", "Of 161 random states and tops on covered faces, a search twice as long from another seed found one lower by over 0.1 eV for 29 (18%), by 1.12 eV at most, and only a higher one for 25. It found one for 1 of the 2 that had none.", "In 14 random cases with no spin in the narrower cells, VASP's r²SCAN+rVV10 gave the saddles' heights over their two ends within 0.008 eV of this program's on average (1.0% of their mean size), and 0.04 eV at worst."], "outcome": "The top is a saddle that was converged on DFT's forces, with a negative curvature along its mode. DFT relaxations from its two sides gave the structures before and after it. Those could stop at 0.05 eV/Å, so either may be a shelf and no true minimum.", "top_above_the_reactants_eV": {"covered": {"rev-vdW-DF2": 2.0, "r²SCAN+rVV10": 2.28, "optB88-vdW": 2.05, "RPBE": 2.16, "range": "0.28 eV, 13% of their mean size (0.28 eV without RPBE)"}, "clean": {"rev-vdW-DF2": 0.94, "r²SCAN+rVV10": 0.87, "optB88-vdW": 1.05, "RPBE": 0.96}}, "top_above_the_free_molecule_eV": {"covered": {"rev-vdW-DF2": 0.33, "r²SCAN+rVV10": 0.0, "optB88-vdW": 0.1, "RPBE": 3.36, "range": "3.36 eV, 355% of their mean size (0.33 eV without RPBE)", "signs": "too near zero to tell"}, "clean": {"rev-vdW-DF2": 0.01, "r²SCAN+rVV10": -0.4, "optB88-vdW": -0.03, "RPBE": 2.49}}, "rise_of_the_top_from_the_clean_face_eV": {"rev-vdW-DF2": 0.32, "r²SCAN+rVV10": 0.4, "optB88-vdW": 0.13, "RPBE": 0.87, "range": "0.74 eV, 172% of their mean size (0.27 eV without RPBE)", "signs": "agree"}, "rates": {"about": "By transition-state theory, at kT/h over the highest in free energy of the top and the two sides, with no tunnelling, diffusion or count of equivalent paths. Where two fragments meet, a constant is per site, and is to be multiplied by both coverages. The adsorbate's atoms vibrate harmonically on a rigid slab, with imaginary modes and those under 50 cm⁻¹ raised to that, which understates the entropy of what is loosely bound. They leave out the layer's own vibrations and the entropy of its arrangements. The products apart have no energy here, so no rise to them is counted.", "°C": [200, 300, 400], "forward": {"rev-vdW-DF2_zero_point_change_to_the_top_eV": -0.16, "rev-vdW-DF2_prefactor_over_the_top_at_300_°C_per_s": "1.1e+13", "log10_rate_constant_per_s": {"rev-vdW-DF2": [-6.7, -3.2, -0.7], "r²SCAN+rVV10": [-9.7, -5.7, -2.8], "optB88-vdW": [-7.2, -3.6, -1.1], "RPBE": [-8.4, -4.6, -1.9], "range": [3.0, 2.5, 2.1], "range_without_RPBE": [3.0, 2.5, 2.1]}}, "from_the_gas": {"about": "Of an ideal gas that is trapped at every collision, and then either leaves or takes this step, on 15 sites a nm².", "collisions_per_site_and_s_at_10_Pa": [4300.0, 3900.0, 3600.0], "log10_chance_per_collision": {"rev-vdW-DF2": [-11.1, -10.7, -10.5], "r²SCAN+rVV10": [-7.6, -7.9, -8.0], "optB88-vdW": [-8.7, -8.8, -8.8], "RPBE": [-43.4, -37.4, -33.2], "range": [35.8, 29.5, 25.2], "range_without_RPBE": [3.5, 2.8, 2.5]}}}, "in_rev-vdW-DF2": {"apart": {"Co(acac)3*": "C to 1 Si (×3); O to 1 Si (×3)"}, "along_the_path": {"before": {"eV_against_the_top_on_the_structures_mesh": -1.96, "parting_C16–H18_Å": 1.1, "bonded": "C to 1 Si (×3); O to 1 Si (×3)"}, "top": {"eV_against_the_top_on_the_structures_mesh": 0.0, "parting_C16–H18_Å": 1.27, "bonded": "C to 1 Si (×2); O to 1 Si (×2); H to 1 Si"}, "after": {"eV_against_the_top_on_the_structures_mesh": -0.55, "parting_C16–H18_Å": 2.41, "bonded": "C to 1 Si (×2); O to 1 Si (×2); H to 1 Si"}}, "at_the_top": {"bonds_to_the_slab_Å": {"C6–Si(l)": [2.02], "O15–Si(l)": [1.78], "H18–Si(l)": [1.81], "O21–Si(l)": [1.82], "C22–Si(l)": [2.05]}, "own_bonds_Å": {"C2–C6": 1.53, "Co1–O7": 1.88, "C6–O7": 1.39, "C6–C8": 1.49, "C8–C10": 1.35, "C10–C11": 1.49, "Co1–O15": 2.07, "C10–O15": 1.41, "C16–H18": 1.27, "C16–C20": 1.41, "Co1–O21": 1.97, "C20–O21": 1.38, "C20–C22": 1.47, "C22–C24": 1.49, "C24–C25": 1.5, "Co1–O29": 2.0, "C24–O29": 1.25, "C30–C34": 1.51, "Co1–O35": 1.88, "C34–O35": 1.28, "C34–C36": 1.4, "C36–C38": 1.4, "C38–C39": 1.51, "Co1–O43": 1.89, "C38–O43": 1.28}, "bader_charge_e": -2.15, "bader_charges_e": {"Co1": 1.34, "C2": 0.01, "C6": 0.09, "O7": -1.0, "C8": -0.03, "C10": 0.41, "C11": 0.03, "O15": -1.28, "C16": -0.03, "C20": 0.49, "O21": -1.28, "C22": -0.47, "C24": 0.86, "C25": -0.01, "O29": -1.09, "C30": 0.02, "C34": 0.75, "O35": -1.06, "C36": -0.05, "C38": 0.75, "C39": 0.02, "O43": -1.07}, "work_function_eV": {"the_layer_alone": 5.13, "with_it": 3.44}, "wavenumbers_cm-1": "339i 36 54 56 68 80 91 97 99 103 105 118 121 146 164 167 172 174 183 191 202 218 221 239 249 256 265 266 275 306 321 340 349 359 362 390 401 427 434 440 447 469 494 519 522 530 537 591 597 619 645 652 664 674 678 753 807 828 840 848 864 922 934 935 941 944 984 995 1001 1002 1006 1014 1015 1018 1019 1020 1042 1142 1146 1166 1173 1177 1230 1243 1266 1271 1304 1335 1339 1343 1344 1351 1396 1399 1402 1404 1414 1418 1418 1419 1421 1428 1434 1448 1508 1535 1541 1547 1612 2864 2901 2912 2933 2948 2949 2962 2979 2984 2989 3008 3008 3008 3025 3043 3050 3051 3063 3077 3117", "structure_Å": "Co1 0.00 0.00 5.50; C2 2.34 -3.16 5.33; H3 3.33 -2.74 5.06; H4 2.19 -3.01 6.41; H5 2.34 -4.24 5.11; C6 1.24 -2.43 4.56; O7 1.34 -1.05 4.70; C8 -0.10 -3.04 4.82; H9 -0.10 -4.07 5.16; C10 -1.29 -2.40 4.78; C11 -2.56 -2.90 5.37; H12 -3.40 -2.85 4.66; H13 -2.45 -3.94 5.71; H14 -2.82 -2.26 6.23; O15 -1.35 -1.06 4.34; C16 1.27 3.46 5.01; H17 0.99 4.19 5.79; H18 1.51 4.28 4.07; H19 2.25 2.99 5.18; C20 0.24 2.59 4.60; O21 0.53 1.32 4.14; C22 -1.18 2.96 4.57; H23 -1.32 4.03 4.82; C24 -2.03 2.13 5.46; C25 -3.44 2.56 5.73; H26 -3.61 3.61 5.47; H27 -4.11 1.95 5.10; H28 -3.69 2.35 6.78; O29 -1.61 1.08 5.99; C30 3.13 1.08 7.99; H31 3.91 0.89 7.23; H32 3.49 0.73 8.97; H33 2.96 2.16 8.03; C34 1.87 0.37 7.57; O35 1.32 0.86 6.52; C36 1.38 -0.72 8.29; H37 1.92 -1.04 9.19; C38 0.19 -1.38 7.96; C39 -0.36 -2.47 8.84; H40 -1.41 -2.25 9.08; H41 0.21 -2.58 9.77; H42 -0.34 -3.42 8.29; O43 -0.51 -1.14 6.91; Si(l) 1.50 -2.72 2.57; Si(l) -1.71 -0.88 2.61; Si(l) 1.56 4.92 2.38; Si(l) 1.39 1.07 2.55; Si(l) -1.74 2.96 2.60"}}, "notes": ["Co(acac)3* is bound differently on the clean face (C to 1 Si; C to 1 Co; O to 1 Si), so the two faces' values are of unlike states.", "Co(acac)3* is taken as it lands from the gas, with no full bond from its Co to the slab. A form with one may be much lower, and may be the one in which it lands on another face.", "In RPBE the reactant lies above the free molecule at this structure, so barriers and rates from that state mean little there."], "run_times": ["a search for a fragment's layers with the learned potential PET-MAD (179 atoms): 16,302 s on 16 vCPUs (Intel Xeon).", "anneals by molecular dynamics, and relaxations with a learned potential, and not DFT (168 atoms): 153 s on one shared H100.", "relaxations with a learned potential, and not DFT (168 atoms): 1 s on one shared H100.", "rev-vdW-DF2 relaxation of a slab in our DFT code, 2 runs (168 atoms): 102 to 139 s each on 16 vCPUs (AMD EPYC).", "rev-vdW-DF2 single point on a slab in our DFT code, with a search for lower electronic states, 2 runs (168 atoms): 65 to 819 s each on 16 vCPUs (AMD EPYC).", "a search for a fragment's poses with the learned potential PET-MAD (211 atoms): 2,442 s on 16 vCPUs (AMD EPYC).", "a search for a step's saddles with the learned potential PET-MAD (211 atoms): 2,957 s on 16 vCPUs (AMD EPYC).", "rev-vdW-DF2 search for a saddle and its ends in our DFT code, with the learned potential PET-MAD choosing the steps (211 atoms): 6,407 s on 16 vCPUs (AMD EPYC).", "a run of our DFT code that needed more memory, 9 runs (168 to 211 atoms): 401 to 3,552 s each on 16 vCPUs (AMD EPYC, Intel Xeon).", "rev-vdW-DF2 single point on a slab in our DFT code, with a search for lower electronic states, 2 runs (168 to 211 atoms): 409 to 511 s each on 32 vCPUs (AMD EPYC).", "r²SCAN+rVV10 single point on a slab in our DFT code, with a search for lower electronic states (168 atoms): 782 s on 16 vCPUs (Intel Xeon).", "optB88-vdW single point on a slab in our DFT code, with a search for lower electronic states (168 atoms): 261 s on 16 vCPUs (Intel Xeon).", "RPBE single point on a slab in our DFT code, with a search for lower electronic states (168 atoms): 243 s on 16 vCPUs (Intel Xeon).", "r²SCAN+rVV10 single point on a slab in our DFT code, with a search for lower electronic states (211 atoms): 329 s on 32 vCPUs (AMD EPYC).", "optB88-vdW single point on a slab in our DFT code, with a search for lower electronic states (211 atoms): 126 s on 32 vCPUs (Intel Xeon).", "RPBE single point on a slab in our DFT code, with a search for lower electronic states (211 atoms): 112 s on 32 vCPUs (AMD EPYC).", "rev-vdW-DF2 force constants of an adsorbate by finite differences in our DFT code, 8 runs (211 atoms): 1,183 to 3,473 s each on 32 vCPUs (AMD EPYC, Intel Xeon)."]}